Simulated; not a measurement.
{"formula": "HgS", "space_group": "F-43m", "property": "point defect", "of": {"defect": "Li on Hg's site"}, "method": {"name": "HSE06 supercell at one k-point, with the atoms held where r²SCAN+rVV10 left them after a search in PBEsol, and corrected for its size", "program": "VASP 6.6.1, with our DFT code for the band gap and the permittivities, our DFT code for the step to the valence-band top, and pydefect 0.10.1 for the correction", "known_error": "Only two deep acceptors' levels were checked, which were 0.06 and 0.13 eV deeper than measured; those tests had no host whose gap r²SCAN closes. Any check of this hybrid's levels against measurement, here or in the notes, used r²SCAN's step from the supercell's highest filled level to the valence-band top. None was repeated with the hybrid's own step, which is used here. That step is calculated in our DFT code, and is taken to be the same in VASP."}, "notes": ["The remaining notes are on the crystal's structure and ground state.", "A real form can lie above another if it is made at high pressure or temperature. DFT can also misrank two forms, as r²SCAN puts rutile above anatase, and hcp Co above bcc."], "caution": "Some of these results are doubtful; see the notes after them.", "values": {"host_band_gap_eV": 0.39, "stable_charges": [1, -1], "further_charges_may_be_stable": true, "transition_levels": [{"charges": "+1/-1", "above_valence_band_eV": 0.12, "below_conduction_band_eV": 0.27}]}, "structure": {"cell": {"a": 5.895}, "sites": [["Hg", "4a", 0, 0, 0], ["S", "4c", 0.25, 0.25, 0.25]], "relaxed_in": "r²SCAN+rVV10", "starting_structure": "a measured one from the Crystallography Open Database"}, "ground_state": {"method": "r²SCAN+rVV10", "program": "our DFT code", "energy_above_hull_meV_per_atom": 42, "magnetic_order": "none"}, "notes_on_the_results": {"notes": ["Charges from +1 to −1 were calculated, in a supercell of 54 atoms whose images lie 12.5 Å apart. There, at one mean-value k-point, away from Γ, VASP relaxed eight defect structures with PBEsol, and then, with r²SCAN+rVV10, the best at each charge that the defect held. A relaxation stops, often at its first step in the second functional, once it is predicted to gain under 4 meV more in the first or 8 meV in the second, and that gain is counted. One that runs out of steps may have up to 50 meV left. The size correction (after Kumagai and Oba) uses a static permittivity of 18.9, from our DFT code's perturbation theory with r²SCAN. That functional gives this crystal next to no gap, so the permittivity is a rough one, from a coarse k-mesh that avoids the points of high symmetry, and with the response to a field in HSE06.", "VASP then ran HSE06 on three of the defect's structures and on the perfect cell, with the atoms held. Those are the states that were stable in r²SCAN or might become so, and the hybrid hasn't tested any other charge. The valence-band top is the perfect cell's highest level, moved by HSE06's own step from its k-point to the true top, and the gap of 0.4 eV is HSE06's by our DFT code. Spin–orbit coupling is left out, and may narrow that gap by up to a few tenths of an eV. The step from the perfect cell's highest filled level to the valence-band top is 0.14 eV, by two HSE06 runs in our DFT code on r²SCAN+rVV10's structures: the perfect supercell at its one k-point, and the crystal's own cell on a k-mesh. Having only one k-point shifts that level, usually downwards through the exact exchange, and counting the step from it cancels that error.", "As the Fermi level rises through the gap, the defect's charge goes from +1 to −1. (+1/−1) lies 0.12 eV above the valence-band top and 0.27 eV below the conduction-band bottom. It takes more than one electron at once, but there the charge 0 lies 0.08 eV higher by a hydrogen-like estimate, so near that a negative U isn't shown.", "Counting from the valence-band top, the study from r²SCAN+rVV10's energies, in the same gap, has (0/−1) shallow, about 0.045 eV from the valence-band top by a hydrogen-like model.", "At a charge of −1, it has 4 S at 2.44 Å, where Hg had 4 S at 2.55 Å. At a charge of +1, it has 4 S at 2.34 to 2.43 Å, where Hg had 4 S at 2.55 Å, and lies 0.6 Å off the site, and 2 S atoms have moved 1.0 to 1.1 Å off their sites.", "In HSE06 some of the charge is in a band at a charge of 0, so that state is left out.", "Places off the site weren't searched at a charge of −1, and so small an ion may lie lower at one. This Li has no valence electron left to give once the defect's charge is −1, so at +1 the further holes are on the host's atoms, some of which may have formed a new bond. Only the nearest neighbours are listed, so longer bonds may be left out.", "A charge of 0 came out stable in r²SCAN, and here its energy is only an estimate, so the level that skips it may be false.", "The remaining notes are on the crystal's structure and ground state.", "The crystal lies 42 meV per atom above another structure of this formula, a measured one (COD 9012082) in space group P3_221.", "The ground state's bands, in r²SCAN+rVV10, touch or overlap only slightly, and that functional can close a real gap."]}, "run_times": {"this_property": ["Our DFT code, r²SCAN single point, 2 runs (2 atoms): 3 s (6×6×6 k-mesh) and 6 s (16×16×16 k-mesh) on 4 vCPUs (AMD EPYC).", "Our DFT code, r²SCAN single point with band energies, 4 runs (2 atoms): from 3 s (1,024 k-points, bands at 2 k-points) to 8 s (1,024 k-points, bands at 413 k-points) on 4 vCPUs (AMD EPYC), summing to 21 s.", "Our DFT code, HSE06 single point (2 atoms, 7×7×7 k-mesh): 6 s on 16 vCPUs (AMD EPYC).", "Our DFT code, HSE06 single point with band energies, 2 runs (2 atoms, 7×7×7 k-mesh, bands at 2 k-points): 10 to 11 s each on 16 vCPUs (AMD EPYC).", "Our DFT code, r²SCAN DFPT permittivity and Born charges with their ground state, stopped by an error (2 atoms, 6×6×6 k-mesh): 4 s on 16 vCPUs (AMD EPYC).", "Our DFT code, HSE06 DFPT permittivity and Born charges with their ground state (2 atoms, 6×6×6 k-mesh): 3.8 min on 16 vCPUs (AMD EPYC).", "Our DFT code, r²SCAN DFPT Γ-point phonons with their ground state (2 atoms, 6×6×6 k-mesh): 19 s on 4 vCPUs (AMD EPYC).", "pydefect, finite-size charge corrections, 9 runs: 2 to 4 s each on 4 vCPUs, summing to 24 s.", "Our DFT code, HSE06 single point of the perfect supercell for the step to the valence-band top (54 atoms, 1 k-point): 16 s on 16 vCPUs (Intel Xeon).", "Our DFT code, HSE06 single point with band edges for the step to the valence-band top (2 atoms, 576 k-points): 46 s on 16 vCPUs (Intel Xeon).", "Its runs, timed or not, include those on the perfect crystal, and the semilocal search for the defect's structures."]}}